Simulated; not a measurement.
{"film": "amorphous InGaZnO₄ of low density (5.24 g/cm³)", "defect": "two H in an oxygen vacancy", "series": "Pairs of H in oxygen vacancies in amorphous InGaZnO₄ of low density (5.24 g/cm³), from site to site", "method": "Plane-wave PAW DFT in our DFT code, at the one k-point (¼, ¼, ¼) and at the film's own fixed lattice. r²SCAN found the structures, with the middle of a smooth cutoff at 330 eV in the searches and then at 540 eV. HSE06, DD-PBE0 and HISS are single points at those structures, at 510 eV. DD-PBE0 has 1/ε∞ = 0.307 of exact exchange, by the film's calculated ε∞, and HISS is a double range-separated hybrid. An even number of electrons was relaxed without spin, and then tested for a lower magnetic state in r²SCAN, but in the hybrids only at saddles with a narrow gap. \"HSE06, relaxed\" is no single point, but has each structure converged again in HSE06. At each charge DFT relaxed starting structures about the site, and for a full shell that stayed there a learned potential proposed more. The lowest form at the site was taken, which needn't be the lowest in the cell. Where hops were searched, it then settled, step by step, into any lower minimum that it reaches with its electrons kept, either over less than 0.2 eV or, if that minimum is no hop away, by a way no higher than its lowest hop. Values are for the settled form unless they say otherwise. At charge 0 only forms with both H on metals were searched, and others may lie lower. At +2, which was searched less widely, the pair is H₂, or one H on metal with a hydroxyl near it. A formation energy has the Fermi level at the conduction edge, counts O from ½O₂ and H from ½H₂ at rest, and has Kumagai and Oba's correction for a charge's images. A level (q/q′) is the Fermi level at which those charges tie. Levels are counted from the same method's conduction edge in the perfect cell, with its atoms at rest, so a negative one is in the gap and a positive one in the band. That edge is at Γ, from a 2×2×2 mesh. Electrons that spread over more than a quarter of the atoms are the band's, and give no value. Atoms' shares and charges, lengths and harmonic wavenumbers are r²SCAN's. A free energy adds the ideal gas and three modes for each atom that comes or goes, and no other change in the film's vibrations or edges. To see whether the glass itself had relaxed, each full shell's form was undone, with any missing O put back in the best of up to 25 holes. A form one hop away wasn't, and may include such a gain. It's the end of one of the lowest few hops, and others may end lower. In, Ga and Zn count as bonded to O within 2.65, 2.35 and 2.5 Å, and to H within 2.45, 2.2 and 2.25. A bond to O is broken or made if it passes that by 0.15 Å on both sides. Coordinates are in Å from the O, the vacant site, the H or the middle of two H.", "film's_making": "The film is modelled by 8 cubic, periodic and stoichiometric cells of 168 atoms, with no surface and no hydrogen of their own. A learned potential cooled each from a melt, at 10 K/ps from 1,900 to 700 K, in a swollen box that it then released, which left it less dense, with wider voids. r²SCAN relaxed the cells to zero pressure, though a cube keeps a shear stress of about 1 GPa, and aged them: it put a vacancy (neutral, and +2) or a proton at each O, or a hydride beside each metal atom, relaxed, undid that and relaxed again, and kept any form that was over 0.04 eV lower with no O–O or metal–metal bond. A wider search can still find lower ones. A sputtered or ALD film isn't made so, and its structure may differ.", "known_errors": "At 34 sites r²SCAN's search was repeated with twice the effort and another seed. Of their 60 forms, 49 kept their energy within 0.05 eV. Seven came out lower, by up to 0.4 eV (about 30% of r²SCAN's gap), and four higher, by up to 0.75. Forms in five compositions were relaxed again in cells eight times as large, in r²SCAN at the lower cutoff and with no new search. Some bare vacancies then gave their electrons to the band, and fell by 0.4 to 1.5 eV (30% of r²SCAN's gap or more), so the small cell can hold forms that a film wouldn't. They were all three neutral ones whose filled level lay within 0.3 eV of the conduction edge, three of 13 from there to 0.7, and seven of nine at +1 within 0.6, but none of 13 deeper forms. With electrons kept at the defect, 39 levels moved by 0.05 eV (root mean square; 4% of that gap), and 81 formation energies by 0.06, but 20 others, in which more than five atoms move over 0.5 Å, by 0.18 (15%). At the same structures, 16 r²SCAN levels differed in VASP by 0.04 eV, and 40 formation energies by 0.07 (root mean squares; 3 and 5% of the gap). From each method's conduction edge, 29 levels lay on average 0.57 eV higher in r²SCAN than in the RPA with G₀W₀'s edge, and 0.40 higher in HSE06 (19 and 14% of G₀W₀'s gap). DD-PBE0's and HISS's differed from the RPA's by 2 and 5% of it (root mean squares), though their gaps are 17% wider.", "lab_check": "We found no measured thermodynamic level or formation energy of this defect in an amorphous film, so those and their trends with composition are unchecked. HSE06's gap of amorphous InGaZnO₄ is 21% under measured ones, and DD-PBE0's and HISS's are 8 to 9% over.", "cell": {"atoms": "In24 Ga24 Zn24 O96", "side_Å": 13.49, "film's_density_g/cm³": 5.24}, "site": "cell 6, site 159 (In2Ga), an O that was chosen at random, apart from its cell's others", "that_O_in_the_perfect_film": {"its_metals_(and_how_many_O_each_has)": "Ga at 1.82 Å (4 O), In at 2.15 Å (6 O), In at 2.19 Å (5 O)", "Bader_charge_e": -1.3, "electron's_potential_energy_over_the_mean_at_O_eV": 0.5}, "cell's_gap_eV": {"r²SCAN": 1.4, "HSE06": 2.55, "DD-PBE0": 3.81, "HISS": 3.44, "HSE06, relaxed": 2.63}, "calculated_static_permittivity_in_the_correction": 10.0, "charges": [{"charge": "+2", "starting_structures": "31, of which 2 went to another place or bonding", "hydrogen_is": "one H on metal and a hydroxyl", "hydrogen": [{"nearest_O_Å": 2.752, "its_metals": "Ga at 1.62 Å (3 O), In at 2.29 Å (5 O)", "other_H_Å": 2.398, "Bader_charge_e": -0.48}, {"nearest_O_Å": 0.969, "next_O_Å": 2.35, "between_those_O_Å": 3.14, "nearest_O's_metals": "In at 2.12 Å (5 O), In at 2.19 Å (6 O)", "other_H_Å": 2.398, "Bader_charge_e": 0.59}], "from_the_chosen_site_Å": 1.0, "film's_change": {"furthest_move": "O by 0.62 Å", "move_over_0.5_Å": "1 O", "bonds_broken": "1 Ga–O and 1 Zn–O", "bonds_made": "1 In–O and 1 Zn–O"}, "H's_wavenumbers_cm⁻¹": [3693, 1655, 941, 774, 677, 502], "formation_energy_eV": {"r²SCAN": 2.97, "HSE06": 3.19, "DD-PBE0": 4.23, "HISS": 4.01, "HSE06, relaxed": 3.26}, "of_which_the_images'_correction_in_r²SCAN_eV": 0.55, "to_add_for_a_free_energy_eV": {"for its O, against 0.2 bar of O₂": {"100 °C": -0.39}, "for its H, against 0.05 bar of H₂": {"100 °C": 0.74}, "note": "Those two gases can't be in equilibrium together. In H₂, water sets a far lower potential for O, which wasn't calculated."}}, {"charge": "+1", "starting_structures": "2, of which 1 trapped their charge elsewhere in the film and 1 gave electrons to the conduction band", "no_form": "r²SCAN found none here, and the hybrids weren't tried."}, {"charge": "0", "starting_structures": "39, of which 4 went to another place or bonding", "hydrogen_is": "two H on metals", "hydrogen": [{"nearest_O_Å": 2.677, "its_metals": "Ga at 1.61 Å (3 O), In at 2.25 Å (5 O)", "other_H_Å": 2.225, "Bader_charge_e": -0.48}, {"nearest_O_Å": 2.701, "its_metals": "Ga at 1.58 Å (3 O)", "other_H_Å": 2.225, "Bader_charge_e": -0.44}], "from_the_chosen_site_Å": 1.04, "film's_change": {"furthest_move": "Ga by 0.85 Å", "move_over_0.5_Å": "1 Ga", "bonds_broken": "1 Ga–O"}, "atoms_within_3.5_Å_xyz": "H 0.84 -0.73 -0.06; H -0.84 0.73 0.06; Ga -0.41 -1.70 0.25; Ga -1.18 2.23 -0.28; O -1.07 -1.49 1.95; O -1.52 -1.90 -1.18; In 2.85 -0.34 0.85; O 2.90 0.57 -1.16; In 1.94 -0.97 -2.39; O 0.52 0.26 -3.20; O 0.22 3.02 -1.18; O 1.91 -0.57 2.73; O 2.58 1.84 1.27; O 0.39 -3.37 0.53", "H's_wavenumbers_cm⁻¹": [1888, 1712, 799, 664, 625, 552], "formation_energy_eV": {"r²SCAN": 3.9, "HSE06": 3.8, "DD-PBE0": 3.83, "HISS": 3.97, "HSE06, relaxed": 3.79}, "to_add_for_a_free_energy_eV": {"for its O, against 0.2 bar of O₂": {"100 °C": -0.39}, "for its H, against 0.05 bar of H₂": {"100 °C": 0.61, "250 °C": 0.85}, "note": "Those two gases can't be in equilibrium together. In H₂, water sets a far lower potential for O, which wasn't calculated."}}], "level_(+2/0)_from_the_conduction_edge_eV": {"r²SCAN": 0.46, "HSE06": 0.3, "DD-PBE0": -0.2, "HISS": -0.02, "HSE06, relaxed": 0.27}, "stable_charge_at_the_conduction_edge,_before_any_hop": {"r²SCAN": "+2", "HSE06": "+2", "DD-PBE0": "0", "HISS": "0", "HSE06, relaxed": "+2"}, "those_methods_agree_on_it": false, "formation_energy_of_this_site's_vacancy_with_no_H,_before_any_settling_elsewhere,_by_charge_eV": {"+2": {"r²SCAN": 4.51, "HSE06": 4.77, "DD-PBE0": 5.87, "HISS": 5.74, "HSE06, relaxed": 4.84}, "0": {"r²SCAN": 4.01, "HSE06": 3.86, "DD-PBE0": 4.0, "HISS": 4.37, "HSE06, relaxed": 3.83}}, "energy_of_filling_it_from_H₂,_for_each_H,_with_electrons_at_the_conduction_edge_eV": {"from charge 0 to 0": {"r²SCAN": -0.06, "HSE06": -0.03, "DD-PBE0": -0.09, "HISS": -0.2, "HSE06, relaxed": -0.02}, "from charge +2 to 0": {"r²SCAN": -0.31, "HSE06": -0.49, "DD-PBE0": -1.02, "HISS": -0.89, "HSE06, relaxed": -0.53}}, "note_on_the_runs": "A run of rough relaxations has up to four, with the time of all and the steps of the longest.", "run_times": ["rough r²SCAN relaxations of a search, in our DFT code, 24 runs (168 to 169 atoms): 49 to 628 s each on 8 vCPUs (AMD EPYC).", "relaxations with a learned potential, and not DFT, 2 runs (169 atoms): 6 to 7 s each on one shared H100.", "r²SCAN relaxation and single point, in our DFT code, 3 runs (168 to 169 atoms): 251 to 381 s each on 8 vCPUs (AMD EPYC).", "single points in HSE06, DD-PBE0, HISS, with the search for lower states, in our DFT code, 3 runs (168 to 169 atoms): 39 to 58 s each on one H200.", "HSE06 relaxation and single point, in our DFT code, 3 runs (168 to 169 atoms): 23 to 30 s each on one H200.", "r²SCAN force constants by finite differences, in our DFT code, 3 runs (168 to 169 atoms): 420 to 803 s each on 8 vCPUs (AMD EPYC).", "the molecule O₂ in each method, in our DFT code (2 atoms): 46 s on one H200.", "the molecule H₂ in each method, in our DFT code (2 atoms): 47 s on one H200.", "single points in r²SCAN, HSE06, DD-PBE0, HISS, with the search for lower states, in our DFT code (168 atoms): 127 s on one H200.", "single points in HSE06, with the search for lower states, in our DFT code (168 atoms): 37 s on one H200."]}